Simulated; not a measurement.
{"formula": "Hf3Co4Zn", "space_group": "R-3m", "property": "magnetocrystalline anisotropy and orbital moments", "method": {"name": "r²SCAN with spin–orbit coupling, in the projected form, by second variation, summed by tetrahedra", "program": "dft", "known_error": "On 20 ferromagnetic metals in our tests, given their measured structures and orders, it had the measured easy direction for 16 and the anisotropy constant within a factor of two for 10, but another order can reverse its sign. r²SCAN has no unique form for spins that can tilt. On 60 random magnets with small cells, in the DFT code but with smearing, older PAW data and coarser k-meshes, the spin–orbit part in its multicollinear form, which we trust less, differed from the projected form's by a median of 21%, and had the other sign for 6. In the projected form, second variation came within 10% of self-consistent runs for 56 of the 58 of those that had both."}, "notes": ["The anisotropy field is 2K/M, the magnetic hardness is √(K/μ₀M²), and the bound on the energy product is for a coercivity as large as that field.", "With so heavy an element, second variation can be a third off a self-consistent result.", "The anisotropy is for 0 K, and includes the dipolar energy. We haven't tested the orbital moments against measurements.", "An element's sites are numbered as they come in the structure.", "The remaining notes are on the crystal's structure and ground state.", "r²SCAN puts the magnetic metals Cr, Fe and Co too low in energy beside many of their compounds, so one that has been made can seem unstable, most of all where that element is among its competing phases.", "r²SCAN can give a metal moments that are too large, or that the real one lacks, and can choose the wrong order."], "structure": {"cell": {"a": 4.349, "c": 21.427}, "sites": [["Hf", "3a", 0, 0, 0], ["Hf", "6c", 0, 0, 0.2432], ["Co", "6c", 0, 0, 0.1225], ["Co", "6c", 0, 0, 0.3739], ["Zn", "3b", 0, 0, 0.5]], "relaxed_in": "r²SCAN", "starting_structure": "a calculated one from the Alexandria database"}, "values": {"anisotropy_constant_MJ_per_m3": 0.71, "anisotropy_energy_meV_per_magnetic_atom": 0.13, "easy_axis": "c", "direction_is_clear_of_the_k_point_error": true, "anisotropy_field_T": 8.5, "magnetic_hardness_parameter": 4.48, "bound_on_the_energy_product_kJ_per_m3": 9, "spin_magnetisation_T": 0.21, "orbital_moments_μB": {"spins along c": {"Hf1": -0.026, "Hf2": -0.009, "Co1": 0.031, "Co2": 0.054}, "spins along a": {"Hf1": -0.024, "Hf2": -0.01, "Co1": 0.04, "Co2": 0.043}}}, "ground_state": {"method": "r²SCAN", "program": "dft", "energy_above_hull_meV_per_atom": 6, "magnetic_order": "ferromagnetic"}, "notes_on_the_results": {"notes": ["Spin–orbit coupling is added to the collinear state by second variation. In r²SCAN the spin moments within atomic spheres are Hf1 −0.23, Hf2 −0.21, Co1 0.92, Co2 1.15, Zn −0.06 μB.", "The easy axis is c. Spins at right angles to it, along a, cost 0.130 meV per magnetic atom more, so K = 0.71 MJ/m³, to within about 0.05 from the k-points and how they are summed.", "In meV per magnetic atom, the energy along a less that along c is made of +0.128 from spin–orbit coupling in second variation with smearing, +0.001 from removing the smearing and +0.000 from the dipolar fields between the atoms (without a sample's shape). Half the change in each element's spin–orbit energy is Hf +0.083, Co +0.021, Zn −0.005. That splits what two elements cause together equally between them, and would add up to the first part if second order were exact.", "Orbital moments are means over a site's atoms, projected on orthogonalised (Löwdin) atomic orbitals, in second variation, and positive where parallel to the atom's spin.", "The dipolar part is summed over the spin density of the run without spin–orbit coupling. It leaves out each atom's field on itself, taking an atom to be all the points that lie nearest to it.", "In its projected form, r²SCAN sees the spin density only along the direction that is being tested, so a tilt of the spins away from that direction has no exchange field.", "The finest k-mesh has 10,584 points. The directions' energies are summed on it by tetrahedra, which have no smearing but converge more slowly with the k-mesh. The density, the spin and orbital moments and the elements' shares have a Gaussian smearing of 0.1 eV. The PAW data and the cutoff, of 561 eV, are the defaults of the DFT code."]}, "run_times": {"this_property": ["r²SCAN single point (8 atoms, 392 k-points, spin-polarised): 55 s on 4 vCPUs (Intel Xeon).", "NumPy and SciPy, dipolar sum over the spin density: 9 s on 4 vCPUs (Intel Xeon).", "r²SCAN single point with force-theorem magnetic anisotropy, continued from the converged state, 3 runs (8 atoms, 392 k-points, spin-polarised): from 2.9 min to 21 min (10,584-point k-mesh for the non-self-consistent bands) on 4 vCPUs (Intel Xeon), summing to 32 min.", "Together these used 2.2 vCPU-hours."]}}